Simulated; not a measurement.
{"formula": "GeVO4", "space_group": "Cmmm", "property": "orbital make-up of the electronic states", "method": {"name": "r²SCAN+U (U = 1 eV on V), with Löwdin's projections of the states", "program": "our DFT code", "known_error": "In our tests on eleven compounds of Cr to Ni, VASP's U, which acts on other orbitals than our DFT code's, gave the d states 1 to 9 points more of the valence edge, in one made the lowest empty state another band's, and moved the d states' centre up by up to 0.4 eV and the anion's p down by up to 0.6 in the five where those were compared, while another choice of orbitals often changes a share by 10 to 60% of itself."}, "notes": ["Our DFT code projects the states on free atoms' orbitals, made orthogonal by Löwdin's method, and our own script averages over energy, so counts and shares are approximate.", "A shell's centre is the mean energy of the middle 80% of its filled states, over all its element's atoms, and its marks are the means around their 10% and 90% points. Its count includes its share of the bonds, so a formally empty shell has one too.", "What a shell has below the lowest energy that is counted, as in the 2s bands of N, O and F, is left out, so its count can be short.", "Energies are from the valence-band top, and states are counted down to −12 eV, or −17 for Ge 4s. A shell may have gaps between its marks, so its centre is a mean and needn't be a level. Weight in a distant band can pull a mark far out, and the centre too.", "The U lowers the filled states of the shell that it acts on and raises the empty ones, so these figures depend on its size.", "The shares of the highest filled and the lowest empty state are means over any states that are degenerate with them. Those within 0.3 eV can differ, since a flatter band nearby can outweigh that state.", "The rest of the states lies in shells that aren't named, such as most elements' outer s, or in no orbital, as between the atoms. Most metals' empty p shells aren't projected on, so their neighbours' counts and shares take in part of that weight.", "The remaining notes are on the crystal's structure and ground state.", "r²SCAN+U can choose the wrong magnetic order, or give one to a crystal that really has none.", "A U can give moments to a compound with one d electron that really has none, as it does the metal SrVO₃, and VO₂, whose ions really pair."], "caution": "The crystal's structure or ground state is in some doubt; see the notes after the results.", "values": {"filled_shells": {"Ge 4s": {"electrons_per_atom": 0.6, "centre_eV": -8.76, "lower_mark_eV": -9.5, "upper_mark_eV": -5.7}, "Ge 4p": {"electrons_per_atom": 0.9, "centre_eV": -5.8, "lower_mark_eV": -7.0, "upper_mark_eV": -3.5}, "V 3d": {"electrons_per_atom": 2.9, "centre_eV": -3.31, "lower_mark_eV": -6.6, "upper_mark_eV": -0.2}, "O 2p": {"electrons_per_atom": 4.9, "centre_eV": -3.77, "lower_mark_eV": -7.1, "upper_mark_eV": -1.6}}, "shares_within_0.3_eV_of_the_valence_band_top_percent": {"V 3d": 70, "O 2p": 26, "Ge 4s": 1, "Ge 4p": 1, "the rest": 2}, "shares_within_0.3_eV_of_the_conduction_band_bottom_percent": {"V 3d": 81, "O 2p": 16, "Ge 4p": 2, "Ge 4s": 1, "the rest": 1}, "shares_of_the_highest_filled_state_percent": {"V 3d": 67, "O 2p": 30, "Ge 4p": 1, "the rest": 2}, "shares_of_the_lowest_empty_state_percent": {"V 3d": 85, "O 2p": 12, "Ge 4p": 2, "Ge 4s": 1, "the rest": 1}}, "structure": {"cell": {"a": 6.27, "b": 6.276, "c": 2.913}, "sites": [["Ge", "2a", 0, 0, 0], ["V", "2c", 0.5, 0, 0.5], ["O", "4g", 0.2986, 0, 0], ["O", "4j", 0, 0.1958, 0.5]], "relaxed_in": "r²SCAN+U (U = 1 eV on V)", "starting_structure": "a calculated one from the Open Quantum Materials Database"}, "ground_state": {"method": "r²SCAN+U", "program": "our DFT code", "energy_above_hull_meV_per_atom": 4, "magnetic_order": "antiferromagnetic"}, "notes_on_the_results": {"notes": ["The remaining notes are on the crystal's structure and ground state.", "The electrons with a U may settle in several states, and this is the lowest that a search found in this cell."]}, "run_times": {"this_property": ["Our DFT code, r²SCAN+U single point with density of states (12 atoms, 6×6×6 k-mesh, 13×13×13 k-mesh for the density of states, spin-polarised): 12 s on 16 vCPUs (AMD EPYC)."]}}